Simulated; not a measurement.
{"formula": "Co5Zn2AlB2", "space_group": "P4/mbm", "property": "electric field gradients and quadrupole couplings", "method": {"name": "r²SCAN", "program": "dft", "known_error": "In our tests on 74 crystals, 83 quadrupole couplings of various elements lay typically 10% from the measured ones, and within 25% four times in five, though small ones can be far off."}, "notes": ["The gradients are for atoms at rest. Vzz is the tensor's principal value of largest size. A coupling is the size of eQVzz/h, for the isotope's tabulated quadrupole moment Q (Stone, IAEA, INDC(NDS)-0833, 2021). A site's number counts its element's sites in the structure's order.", "The remaining notes are on the crystal's structure and ground state.", "r²SCAN puts the magnetic metals Cr, Fe and Co too low in energy beside many of their compounds, so one that has been made can seem unstable, most of all where that element is among its competing phases."], "caution": "Some of these results are doubtful; see the notes after them.", "structure": {"cell": {"a": 8.643, "c": 2.697}, "sites": [["Co", "2c", 0, 0.5, 0.5], ["Co", "8j", 0.0688, 0.2189, 0.5], ["Zn", "4g", 0.1778, 0.6778, 0], ["Al", "2a", 0, 0, 0], ["B", "4g", 0.376, 0.876, 0]], "relaxed_in": "r²SCAN", "starting_structure": "a calculated one from the Alexandria database"}, "values": {"sites": {"Co1": {"Vzz_1e21_V_per_m2": 2.4, "asymmetry": 0.79, "isotope": "59Co", "quadrupole_coupling_size_MHz": 24.4, "highest_NQR_line_MHz": 4.87}, "Co2": {"Vzz_1e21_V_per_m2": 0.75, "asymmetry": 0.97, "isotope": "59Co", "quadrupole_coupling_size_MHz": 7.65, "highest_NQR_line_MHz": 1.47}, "Zn": {"Vzz_1e21_V_per_m2": -0.92, "asymmetry": 0.23, "isotope": "67Zn", "quadrupole_coupling_size_MHz": 2.7, "highest_NQR_line_MHz": 0.802}, "Al": {"Vzz_1e21_V_per_m2": -0.09, "asymmetry": 0.0, "Vzz_axis": "along c", "isotope": "27Al", "quadrupole_coupling_size_MHz": 0.303, "highest_NQR_line_MHz": 0.091}, "B": {"Vzz_1e21_V_per_m2": 0.42, "asymmetry": 0.64, "isotope": "11B", "quadrupole_coupling_size_MHz": 0.415, "highest_NQR_line_MHz": 0.221}}}, "ground_state": {"method": "r²SCAN", "program": "dft", "energy_above_hull_meV_per_atom": 104, "magnetic_order": "none"}, "notes_on_the_results": {"notes": ["At Al, a coarser mesh of k-points changes the gradient by 16%.", "By Löwdin's projections, Al's p orbital along the axis of Vzz holds 0.81 electrons, and the two across it 0.93 each on average. These counts move charge from anions to cations, so they compare only between sites with like neighbours, and to about 0.03 electron. In our tests an imbalance of under 0.2 electron followed the gradient poorly.", "At Co1, Co2, Zn and B, a coarser mesh of k-points may change the gradient by up to a quarter, or by 0.04 × 10²¹ V/m² where it is small.", "Where the asymmetry is near 1, Vzz's sign and axis say little."]}, "run_times": {"this_property": ["r²SCAN single point with electric field gradients, 2 runs (20 atoms): 13 s (936 k-points) and 18 s (450 k-points) on 16 vCPUs.", "r²SCAN single point (20 atoms, 450 k-points): 26 s on 16 vCPUs (Intel Xeon).", "Together these used 15 vCPU-minutes."]}}